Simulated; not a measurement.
{"formula": "Cu2GaAlSe2S2", "space_group": "C2", "property": "point defect", "of": {"defect": "Cu vacancy", "site": ["Cu", "2a", 0, 0, 0]}, "method": {"name": "r²SCAN supercell at one k-point, searched from several starting structures in PBEsol, corrected for its size, and set against HSE06's band edges", "program": "VASP 6.6.1, with our DFT code for the band edges and the permittivity, and pydefect 0.10.1 for the correction"}, "notes": ["The remaining notes are on the crystal's structure and ground state.", "r²SCAN puts Cu's and Ag's filled d levels too high, so such a compound's gap is typically 0.6 to 1.1 eV too narrow, and can close."], "structure": {"cell": {"a": 7.705, "b": 10.788, "c": 5.462, "beta": 135.1}, "sites": [["Cu", "2a", 0, 0, 0], ["Cu", "2b", 0, 0.2795, 0.5], ["Ga", "2a", 0, 0.5131, 0], ["Al", "2b", 0, 0.7711, 0.5], ["Se", "4c", 0.2442, 0.1417, 0.9971], ["S", "4c", 0.249, 0.8897, 0.5072]], "relaxed_in": "r²SCAN", "starting_structure": "a calculated one from the Materials Project"}, "values": {"host_band_gap_eV": 2.17, "stable_charges": [0, -1], "transition_levels": [{"charges": "0/-1", "above_valence_band_eV": 0.1, "below_conduction_band_eV": 2.07, "kind": "shallow acceptor"}], "formation_energy_with_fermi_level_at_valence_band_top_eV": {"0": 0.63, "-1": 0.73}, "formation_energy_with_fermi_level_in_mid_gap_eV": -0.35, "growth_for_these_energies": {"favours_the_defect": "most", "chemical_potentials_from_elements_at_0_K_eV": {"Cu": -0.54}, "in_equilibrium_with": ["the phases into which the crystal would decompose, in its place", "elemental Se", "solid CuGaSe₂ from the Materials Project", "solid Ga₂Se₃ from the Materials Project"]}, "opposite_growth": {"chemical_potentials_from_elements_at_0_K_eV": {"Cu": 0.0}, "in_equilibrium_with": ["the phases into which the crystal would decompose, in its place", "elemental Cu"], "adds_to_formation_energy_eV": 0.54}}, "ground_state": {"method": "r²SCAN", "program": "our DFT code", "energy_above_hull_meV_per_atom": 30, "magnetic_order": "none"}, "notes_on_the_results": {"notes": ["Charges from +1 to −1 were calculated, in a supercell of 48 atoms whose images lie 10.2 Å apart. There, at one mean-value k-point, away from Γ, VASP relaxed seven defect structures with PBEsol, and then, with r²SCAN, the best at each charge that the defect held. A relaxation stops, often at its first step in the second functional, once it is predicted to gain under 4 meV more in the first or 8 meV in the second, and that gain is counted. One that runs out of steps may have up to 50 meV left. The size correction (after Kumagai and Oba) uses a static permittivity of 9.2 to 9.9 by axis. Of two sites it is on the one that is lowest at a charge of −1, by 0.01 eV in PBEsol. Its other charges were started only there, and on another site its levels may differ.", "Aligned by the mean electrostatic potential, HSE06's valence-band top lies 0.70 eV below r²SCAN's, and its conduction-band bottom 0.13 eV above r²SCAN's, whose gap is 1.34 eV with the supercell's settings. Unless it is said below, a deep level stays put while those edges move, so its depth changes by that edge's shift.", "The level (0/−1) is shallow: no deeper state of its hole was found by a search that began in PBEsol, and a hydrogen-like model with a calculated band mass of 0.65 free-electron masses binds it by roughly 0.098 eV.", "At a charge of −1, its 2 nearest S (at first 2.29 Å away) move by under 0.05 Å on average, and its 2 nearest Se (at first 2.43 Å away) move about 0.15 Å inwards.", "These energies put the crystal 30 meV per atom above its competing phases of other formulas, which is within the functional's error, so it is taken as level with them, which narrows the chemical potentials' range or fixes them.", "With the Fermi level less than 1.44 eV below the conduction-band bottom its energy is below zero, so it would form until it had pushed the Fermi level back."], "on_the_method": {"known_error": "This sort of defect wasn't checked systematically, but donors' levels deeper than 0.1 eV were 0.4 eV from measured ones on average, and anion vacancies' 0.6 eV; formation energies were 0.5 eV off for Schottky and Frenkel pairs, nearly all in halides, and a like calculation of neutral oxygen vacancies was 0.8 eV off."}}, "run_times": {"this_property": ["Our DFT code, r²SCAN single point (8 atoms, 75 k-points): 11 s on 4 vCPUs (Intel Xeon 6975P-C).", "Our DFT code, HSE06 single point with band energies (8 atoms, 112 k-points, bands at 3 k-points): 2.0 min on 16 vCPUs (AMD EPYC).", "Our DFT code, r²SCAN single point with band energies (8 atoms, 128 k-points, bands at 4 k-points): 14 s on 4 vCPUs (AMD EPYC).", "Our DFT code, r²SCAN DFPT Γ-point phonons, permittivity and Born charges with their ground state (8 atoms, 128 k-points, further k-points of its own for the field's response): 93 s on 16 vCPUs (AMD EPYC).", "pydefect, finite-size charge corrections, 6 runs: 2 to 3 s each on 4 vCPUs, summing to 13 s.", "Its runs, timed or not, include those on the perfect crystal, and any on an element, but not those behind its hull of competing phases."]}}